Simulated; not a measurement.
{"formula": "Cu(NO3)2", "space_group": "Pmn2_1", "property": "vacancy", "of": {"defect": "O vacancy", "site": ["O", "2a", 0, 0.6658, 0.6002], "charge": 0}, "method": {"name": "r²SCAN supercell, relaxed in a fixed cell", "program": "dft", "known_error": "In 25 pure metals the vacancy's energy was 0.3 eV from the measured one on average and up to 1.1 eV off, and O's in twelve oxides 0.8 eV and up to 1.9; no alloy or metallic compound was checked, and of magnetic compounds only two oxides, whose O vacancies were 0.3 and 0.9 eV too high."}, "notes": ["It is in an antiferromagnetic supercell of 72 atoms that repeats every 9.8 Å.", "In the compound the chemical potential of O is at most its element's, and wherever it is lower, the vacancy costs less by as much.", "Only the neutral defect was calculated, though in a crystal with a gap a charged one may cost less.", "An element's sites are numbered in the order in which the structure lists them.", "The remaining notes are on the crystal's structure and ground state.", "r²SCAN can choose the wrong magnetic order, or give one to a crystal that really has none."], "caution": "The crystal's structure or ground state is in some doubt; see the notes after the results.", "structure": {"cell": {"a": 11.124, "b": 5.077, "c": 8.361}, "sites": [["Cu", "4b", 0.249, 0.2259, 0], ["N", "2a", 0, 0.2296, 0.0412], ["N", "2a", 0, 0.7812, 0.4735], ["N", "4b", 0.2105, 0.23, 0.67], ["O", "2a", 0, 0.0483, 0.9463], ["O", "2a", 0, 0.6658, 0.6002], ["O", "4b", 0.0962, 0.332, 0.0951], ["O", "4b", 0.096, 0.8489, 0.401], ["O", "4b", 0.2015, 0.3799, 0.7896], ["O", "4b", 0.2118, 0.3202, 0.5339], ["O", "4b", 0.2182, 0.9838, 0.6949]], "relaxed_in": "r²SCAN", "starting_structure": "a calculated one from the Materials Project"}, "values": {"formation_energy_with_its_atom_put_in_its_element_eV": 0.94, "the_same_with_no_atom_moved_eV": 1.02, "element_as": "O₂ molecules", "change_of_net_moment_muB": 0.0}, "ground_state": {"method": "r²SCAN", "program": "dft", "energy_above_hull_meV_per_atom": 0, "magnetic_order": "antiferromagnetic"}, "notes_on_the_results": {"notes": ["Of the sites that DFT relaxed, the cheapest is O2.", "Relaxing moves the nearest atom, N, by 0.01 Å inwards.", "The crystal's gap in r²SCAN is 1.41 eV, and the vacancy leaves no level deep in it, and no free electrons or holes. Its filled levels lie in the valence band or near it, so any electrons that it frees lie that low, which doesn't rule out a deep donor.", "A learned potential (PET-OMat) gave DFT its first guesses, and found no other low minimum by pushing the atoms around this vacancy. Also relaxed: O6, 0.08 eV higher (its largest move is O's 0.12 Å); O1, 0.08 eV higher (its largest move is N's 0.21 Å); O4 from a pushed guess, 0.12 eV higher (its largest move is O's 1.33 Å and its shortest new contact is Cu–O at 2.09 Å); O4 from its first guess, 0.16 eV higher; O5, 0.24 eV higher; O3, 0.26 eV higher; O7 from its first guess, 0.27 eV higher; O7 from the undistorted crystal, 0.45 eV higher.", "The remaining notes are on the crystal's structure and ground state.", "Without a U, the gap in r²SCAN of a compound with moments on an open d shell can be several times too narrow."]}, "run_times": {"this_property": ["The learned potential PET-OMat, relaxations of a supercell with a vacancy (71 atoms, 7 defect positions): 5.1 min on 16 vCPUs (Intel Xeon).", "r²SCAN relaxation in a fixed cell, 13 runs (8 k-points, spin-polarised): from 47 s (71 atoms, 6 steps) to 2.1 min (71 atoms, 15 steps) on 16 vCPUs (AMD EPYC), summing to 17 min.", "r²SCAN single point, 13 runs (spin-polarised): from 14 s (36 atoms, 16 k-points) to 54 s (71 atoms, 16 k-points) on 16 vCPUs (AMD EPYC), summing to 7.3 min.", "Together these used 7.9 vCPU-hours.", "Its runs, timed or not, include those on the perfect crystal, but not any shared ones behind its element's energy."]}}